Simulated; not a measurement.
{"formula": "Mn2OF3", "space_group": "Pnma", "property": "relaxed structure and formation energy", "method": {"name": "r²SCAN+U (U = 1.7 eV on Mn)", "program": "dft", "known_error": "On oxides and halides with a U in our tests, it missed measured formation enthalpies by 0.03 eV per atom and volumes by 1% on average. Its competing phases and elements may have used any of our builds. Put on one zero, their energies agreed within 0.13 meV per atom in nine of ten, but about one magnetic run in fifty ended in another state."}, "notes": ["A learned potential took the relaxation's first steps, and DFT finished it. No distortion of lower symmetry was looked for, except any that an order of spins or orbitals brings, so the crystal may be unstable against one.", "The hull is built from a list of measured and predicted phases of these elements, in the same method. Most of those were relaxed by a learned potential and then loosely by DFT, which in a few left the potential's cell as it was.", "The energies of the metals with a U, and of O₂, F₂ and Cl₂, each have a shift that is fitted to measured formation enthalpies.", "In our tests on fluorides of Cr and Co, the method favoured the metal's higher valence by about 0.2 eV per metal atom, which bears on the energy above the hull.", "A label such as Mn1 counts that element's sites, in the structure's order.", "The formation energy is relative to Mn's fitted energy, O₂'s fitted energy and F₂'s fitted energy.", "In our tests on five chlorides and bromides, the gap in r²SCAN with a U was up to 1.5 eV too narrow. We have tested no fluoride, whose gap may be several eV too narrow.", "r²SCAN+U can choose the wrong magnetic order, or give one to a crystal that really has none."], "caution": "Some of these results are doubtful; see the notes after them.", "values": {"formation_energy_eV_per_atom": -2.617, "energy_above_hull_meV_per_atom": 57, "band_gap_eV": 1.3, "gap_is_direct": false, "least_direct_gap_eV": 1.44, "density_g_per_cm3": 3.86, "volume_Å3_per_atom": 13.11, "magnetic_order": "antiferromagnetic", "kind_of_order_is_decided_in_this_method": true, "net_moment_μB_per_formula_unit": 0.0, "dimensions_of_bonding": 3, "is_polar": false, "nearest_neighbours_Å": {"Mn–O": 1.87, "Mn–F": 1.99}, "neighbours": {"Mn1": "2 O at 1.87 Å and 4 F (2 at 1.99 and 2 at 2.16 Å) [MnO₂F₄ octahedron, uneven bonds, angles 81 to 99°]", "Mn2": "5 F (1 at 2.05, 2 at 2.10 and 2 at 2.25 Å) and 1 O at 2.09 Å [MnF₅O octahedron, angles 74 to 99°]", "O": "3 Mn (2 at 1.87 and 1 at 2.09 Å)", "F1": "3 Mn (1 at 2.05 and 2 at 2.16 Å)", "F2": "3 Mn (1 at 1.99, 1 at 2.10 and 1 at 2.25 Å)"}, "shortest_distances_of_other_pairs_Å": {"Mn–Mn": 3.03}, "lowest_mixture_of_other_formulas": [{"formula": "MnF2", "space_group": "P4_2/mnm", "share_of_atoms": 0.75, "formation_energy_eV_per_atom": -2.953, "structure_is_from": "the Materials Project"}, {"formula": "MnO2", "space_group": "P4_2/mnm", "share_of_atoms": 0.25, "formation_energy_eV_per_atom": -1.836, "structure_is_from": "the Materials Project"}], "energy_above_that_mixture_meV_per_atom": 57}, "structure": {"cell": {"a": 10.299, "b": 6.07, "c": 5.033}, "sites": [["Mn", "4a", 0, 0, 0], ["Mn", "4c", 0.2347, 0.25, 0.4774], ["O", "4c", 0.4265, 0.25, 0.3424], ["F", "4c", 0.0874, 0.25, 0.7519], ["F", "8d", 0.1623, 0.0104, 0.2145]], "relaxed_in": "r²SCAN+U (U = 1.7 eV on Mn)", "before_relaxation": {"source": "a calculated one from the Materials Project", "space_group": "Pnma", "cell": {"a": 10.474, "b": 6.155, "c": 5.105}, "sites": [["Mn", "4a", 0, 0, 0], ["Mn", "4c", 0.2348, 0.25, 0.4827], ["O", "4c", 0.4253, 0.25, 0.3436], ["F", "4c", 0.0878, 0.25, 0.7574], ["F", "8d", 0.1614, 0.0096, 0.2201]]}}, "notes_on_the_results": {"notes": ["Through its 2 O and 4 F, Mn1 shares edges with 4 Mn, and corners with 4 Mn (Mn–F–Mn 131 to 134°). Through its 1 O and 5 F, Mn2 shares edges with 2 Mn, and corners with 8 Mn (Mn–F–Mn 131 to 134°).", "Another structure of this formula, one from the Materials Project in space group Imma, lies 26 meV per atom below the crystal. That structure has a formation energy of −2.643 eV per atom and 11.9 Å³ per atom, and is listed with 12 atoms in its primitive cell. On its own mesh of k-points, that structure's gap is 0.3 eV in r²SCAN+U (a full calculation may find another magnetic order, and a gap that differs by about 1 eV).", "Occupations of the d shells' natural orbitals, out of 1 for each spin, with U = 1.7 eV on Mn: Mn1, majority 1.00, 0.99 × 3, 0.48 and minority 0.23, 0.10, 0.09, 0.07, 0.04; Mn2, majority 1.00 × 3, 0.99, 0.98 and minority 0.08, 0.06, 0.03, 0.02 × 2.", "The electrons with a U may settle in several states, and this is the lowest that a search found in this cell.", "The band gap is indirect, from the zone-boundary point k = (0.5, 0, 0) to a point near k = (0.06, 0.43, 0.03). The least direct gap lies at the zone-boundary point k = (0, 0, 0.5). Here k is in the reciprocal axes of the conventional cell."]}, "run_times": {"relaxation_and_ground_state": ["The learned potential PET-OMat, first guess at the structure, which DFT may not use (24 atoms): 10 s on 4 vCPUs (AMD EPYC).", "r²SCAN+U single point, 9 runs (24 atoms, spin-polarised): from 16 s (18 k-points, light settings) to 36 s (48 k-points, light settings) on 4 vCPUs, summing to 3.8 min.", "r²SCAN+U single point, 38 runs (spin-polarised): from 11 s (24 atoms, 48 k-points, light settings) to 27 s (24 atoms, 120 k-points) on 16 vCPUs, summing to 10 min.", "r²SCAN+U search for the lowest filling of the orbitals, 2 runs (24 atoms, 8 k-points, spin-polarised, light settings): 19 to 47 s each on 4 vCPUs (AMD EPYC).", "r²SCAN+U relaxation, 2 runs (24 atoms, spin-polarised, 6 steps): 28 s (72 k-points) and 34 s (36 k-points) on 16 vCPUs (AMD EPYC).", "r²SCAN+U single point with band energies, 2 runs (24 atoms, 120 k-points, spin-polarised): 33 s (bands at 29 k-points) and 40 s (bands at 94 k-points) on 16 vCPUs (Intel Xeon).", "Together these used 3.7 vCPU-hours."]}}